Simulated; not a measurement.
{"formula": "Ca3CoMnO6", "space_group": "C2/c", "property": "magnetic ground state among collinear orders", "method": {"name": "r²SCAN+U (U = 2.3 eV on Co and 1.7 eV on Mn)", "program": "dft", "known_error": "On oxides and halides with a U in our tests, it told rightly whether a magnet has a net moment or is an antiferromagnet in 158 of 184, missed measured ordered moments by 0.3 μB on average, and gave an order to 10 of 11 that really have none."}, "notes": ["The moments are spins alone, and a site's is that within a sphere whose radius is about 0.4 of its atom's shortest bond.", "A label such as O1 counts that element's sites, in the structure's order.", "In our tests on oxides, the gap in r²SCAN with a U missed measured ones by 0.5 eV on average, and was about as often too wide as too narrow.", "With a U, an order of the d orbitals can distort a crystal far more than it really does."], "caution": "Some of these results are doubtful; see the notes after them.", "structure": {"cell": {"a": 8.809, "b": 9.118, "c": 6.32, "beta": 92.64}, "sites": [["Ca", "4e", 0, 0.1107, 0.25], ["Ca", "8f", 0.1829, 0.43, 0.3877], ["Co", "4e", 0, 0.7454, 0.25], ["Mn", "4c", 0.25, 0.25, 0], ["O", "8f", 0.0644, 0.3508, 0.0434], ["O", "8f", 0.1309, 0.0844, 0.9156], ["O", "8f", 0.2333, 0.3142, 0.7137]], "relaxed_in": "r²SCAN+U (U = 2.3 eV on Co and 1.7 eV on Mn)", "starting_structure": "a measured one from the Crystallography Open Database"}, "values": {"magnetic_order": "ferrimagnetic", "kind_of_order_is_decided_in_this_method": true, "net_moment_μB_per_formula_unit": 0.0, "site_moments_μB": {"Co": 2.55, "Mn": -2.58, "O1": 0.05, "O2": 0.04, "O3": 0.04}, "list_of_orders": [{"order": "spins opposed in all of the Co–Mn pairs at 2.64 Å, none of the Co–Co pairs at 5.28 Å and half of the Co–Mn pairs at 5.31 Å", "energy_meV_per_magnetic_atom": -6.5}, {"order": "spins opposed in all of the Co–Mn pairs at 2.64 Å, none of the Co–Co pairs at 5.28 Å and none of the Co–Mn pairs at 5.31 Å", "energy_meV_per_magnetic_atom": -6.4}, {"order": "the ground state's order (spins opposed in all of the Co–Mn pairs at 2.64 Å, none of the Co–Co pairs at 5.28 Å and all of the Co–Mn pairs at 5.31 Å)", "energy_meV_per_magnetic_atom": -6.0}, {"order": "parallel spins", "energy_meV_per_magnetic_atom": 0}]}, "measured": ["The measured magnetic order is antiferromagnetic, up-up-down-down along the Co–Mn chains, by neutron diffraction (quoted by Wu et al., arXiv:0806.1607, 2008).", "A real order can be non-collinear, or repeat over a longer distance than any of the few arrangements that are calculated."], "ground_state": {"method": "r²SCAN+U", "program": "dft", "energy_above_hull_meV_per_atom": 0}, "notes_on_the_results": {"notes": ["By their coarse meshes of k-points, the list's energies can be several meV off.", "The crystal's relaxation began in space group R-3c with 22 atoms in the primitive cell, and didn't keep that symmetry.", "Spins are opposed in all of the Co–Mn pairs at 2.65 Å.", "No state is clearly lower than this one, of those found from 11 collinear starts. The list's distances and energies, per Co or Mn atom, are from rougher runs with fewer k-points, on the structure relaxed from parallel spins. With the two compared states relaxed and with the full k-points, this state lies 7.2 meV per Co or Mn atom below parallel spins. The list leaves out further states, from −4.7 up.", "The electrons with a U may settle in several states, and this is the lowest that a search found in this cell. The orbitals with a U have less symmetry than the starting structure, and the atoms were free to follow. A run that starts from free atoms' orbitals, with high parallel spins, ends instead in a metal. Before DFT's relaxation, which may have begun from a structure that a learned potential had relaxed, that lies 82 meV per atom above the lowest state that a search of the orbitals finds."]}}